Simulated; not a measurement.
{"formula": "HfZrMnRh", "space_group": "P4mm", "property": "optical response and colour of a metal", "method": {"name": "r²SCAN", "program": "dft", "known_error": "In our tests on 21 metals, its reflectance near 633 nm missed the measured one by 4 percentage points in the median, but by 19 to 28 in copper, TiN and AuAl₂, and in an earlier test by 38 in VN."}, "notes": ["The spectrum is that of independent particles, without local fields or spin–orbit coupling. The free electrons' damping isn't calculated, but taken as 0.1 eV. The transitions between bands are smeared by 0.1 eV, and their lifetimes, which would smooth peaks and dips, are left out.", "A reflectance is a flat surface's at normal incidence, and the colour is that of its mirror reflection in daylight. They and ε are means over polarisations. The film is free-standing and has that mean ε, and the sunlight is AM1.5G. The sphere is far smaller than the wavelength, and a value for a range is a mean over photon energy. The dip is the lowest clear local minimum from 390 to 750 nm, and its place is only rough.", "The lowest plasmon is taken as the first energy at which ε₁ rises through zero with an ε₂ under 2, or under 5 if that zero is sharp. The strongest peak of energy loss can lie far higher. Over 8 eV ε₁ often grazes zero, so the plasmon can be many eV wide, and another zero could have counted. Its energy hasn't been tested against measurement."], "structure": {"cell": {"a": 3.206, "c": 6.424}, "sites": [["Hf", "1a", 0, 0, 0], ["Zr", "1a", 0, 0, 0.477], ["Mn", "1b", 0.5, 0.5, 0.2372], ["Rh", "1b", 0.5, 0.5, 0.7426]], "relaxed_in": "r²SCAN", "starting_structure": "a calculated one from the Alexandria database"}, "values": {"unscreened_plasma_energy_of_free_electrons_eV": 3.08, "least_unscreened_plasma_energy_over_polarisations_eV": 2.45, "polarisation_of_plasmon_and_onset": "across c", "lowest_plasmon_eV": 13.05, "interband_onset_eV": null, "reflectance_percent": {"450 nm": 55, "550 nm": 50, "633 nm": 51, "650 nm": 52}, "permittivity_at_633_nm": {"ε1": 6.4, "ε2": 21}, "dip_in_reflectance": {"wavelength_nm": 560, "reflectance_percent": 50}, "interband_ε2": {"0.5 eV": 73, "0.75 eV": 59, "1 eV": 39, "1.25 eV": 33, "1.5 eV": 25, "2 eV": 21, "3 eV": 22, "5 eV": 12}, "colour_CIELAB": {"L*": 76, "a*": 2, "b*": -4, "C*": 4}, "sunlight_absorbed_by_an_opaque_piece_percent": 43, "daylight_through_a_10_nm_film_percent": 20, "width_of_hyperbolic_range_eV": 0.0, "absorption_of_a_small_sphere_in_water_um2_per_um3": {"400 to 700 nm": 10, "700 to 1350 nm": 4.8}, "mean_interband_ε2_from_800_to_2500_nm": 44}, "ground_state": {"method": "r²SCAN", "program": "dft", "energy_above_hull_meV_per_atom": 50, "magnetic_order": "none"}, "notes_on_the_results": {"notes": ["The free electrons' plasma energy is 3.08 eV (3.4 across c and 2.4 along c). The plasmon is given for light polarised across c, where the crystal conducts best. That polarisation's ε₁ first rises through zero at 0.97 eV, but with an ε₂ of 42 that is too damped to count as a plasmon. The lowest zero that is sharp, or has little loss, is the plasmon at 13.05 eV.", "For light polarised across c, the ε₂ of the transitions between bands is already over 1 at 0.3 eV, the lowest energy that is looked at, so no onset is given. A clear window, in which it stays under 1 just above the plasmon, is looked for only where the plasmon lies under 5 eV.", "The absorption of a small sphere of it in water has no strong, clear peak between 0.5 and 5 eV, but rises to 44 μm² per μm³ by 5 eV. The sphere's plasmon needs ε₁ near −3.5 and a small ε₂.", "From 0.3 eV, the lowest energy that is looked at, to 0.77 eV, ε₁ is negative for one polarisation and positive for another, and that is the widest of several such stretches. But to count as hyperbolic it has to be larger in size than ε₂ in both, and no such range is 0.05 eV wide. Within that stretch it comes nearest at 0.30 eV, where ε is −31 + 114i across c and 31 + 69i along c."]}, "run_times": {"this_property": ["r²SCAN single point with independent-particle optics (4 atoms, 968 k-points, 484-point k-mesh for the optics, 77 bands, k·p interpolation between the k-points): 55 s on 4 vCPUs (AMD EPYC)."]}}